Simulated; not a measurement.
{"formula": "WO3", "space_group": "P2_1/c", "property": "large polarons", "method": {"name": "r²SCAN, by Fröhlich's model and Feynman's solution of it, from the band masses, the Born charges and the vibrations at Γ", "program": "dft", "known_error": "In our tests on six simple semiconductors and halides, the electrons' coupling lay within 20% of the value that follows from measurements in five (listed by Devreese, arXiv:cond-mat/0004497) and was half of it in CuCl (whose measured phonon we took from memory), and holes, edges of d or f bands and compounds of Pb, Bi or Po weren't tested."}, "notes": ["Spin–orbit coupling is left out. Where an edge is made of the levels of W, other than s levels, it can change that carrier's mass severalfold, and the other values change with the mass.", "Masses are in electron masses, at the polar phonons' energy from each band edge, and α is the Fröhlich coupling. The model leaves out short-range forces, which can trap a carrier whatever its α.", "The remaining notes are on the crystal's structure and ground state.", "The gap in r²SCAN is typically 20 to 30% too narrow, by our tests."], "structure": {"cell": {"a": 7.341, "b": 7.554, "c": 10.603, "beta": 133.12}, "sites": [["W", "4e", 0.0331, 0.0301, 0.2807], ["W", "4e", 0.4688, 0.5255, 0.7168], ["O", "4e", 0.0229, 0.2406, 0.7353], ["O", "4e", 0.2134, 0.0106, 0.9951], ["O", "4e", 0.2238, 0.0355, 0.5055], ["O", "4e", 0.2787, 0.5339, 0.2787], ["O", "4e", 0.2801, 0.5336, 0.7807], ["O", "4e", 0.5026, 0.7405, 0.2206]], "relaxed_in": "r²SCAN", "starting_structure": "a measured one from the Crystallography Open Database"}, "values": {"electron_frohlich_coupling": 1.91, "electron_polaron_binding_meV": 144, "electron_polaron_mass_m_e": null, "hole_frohlich_coupling": 4.75, "hole_polaron_binding_meV": 377, "hole_polaron_mass_m_e": null, "mean_longitudinal_polar_phonon_meV": 75}, "ground_state": {"method": "r²SCAN", "program": "dft", "energy_above_hull_meV_per_atom": 0, "magnetic_order": "none"}, "notes_on_the_results": {"notes": ["ε∞ is 5.32 and ε₀ is 86.7, and 1/ε∞ − 1/ε₀, as a mean over directions, is 0.166. The longitudinal polar modes that screen most lie between 30 and 122 meV. One mean stands for them only roughly.", "Electrons, at Γ: the conductivity mass is 0.47, and α uses ⟨√m⟩² = 0.67, over 2 bands. Summed over the polar modes, α is 1.91, and with a mean phonon of 74 meV the length √(ħ/2mω) is 8.8 Å. The polaron is bound by 144 meV, and its mass is 0.82. With the band's anisotropy, the coupling adds to the polaron's mass, to first order, as α = 2.74 would in a round band. The bands' mixing, which is left out, would make the polaron heavier. By direction and band, the masses run from about 0.28 to 100 or more, so one mass stands for them only roughly. Many carriers would lie further from the edge than the band was followed, so the conductivity mass and the polaron's mass are rough. The band is no ellipsoid, and by a rough estimate its warping could change the polaron's mass by over a fifth. So the polaron's mass counts as no value.", "Holes, at Γ: the conductivity mass is 3.2, and α uses ⟨√m⟩² = 4.1, over 2 bands. Summed over the polar modes, α is 4.75, and with a mean phonon of 74 meV the length √(ħ/2mω) is 3.6 Å. The polaron is bound by 377 meV, and its mass is 19. With the band's anisotropy, the coupling adds to the polaron's mass, to first order, as α = 6.41 would in a round band. The bands' mixing, which is left out, would make the polaron heavier. By direction and band, the masses run from about 1.4 to 54 or more, so one mass stands for them only roughly. The polaron's mass counts as no value, since at so strong a coupling it rises steeply with any error in α, and the carrier may trap itself. Many carriers would lie further from the edge than the band was followed, so the conductivity mass and the polaron's mass are rough.", "Each band within 0.12 eV of an edge is calculated out to 0.4 Å⁻¹ from it, and interpolated smoothly between the calculated directions. The conductivity mass is from the carriers' mean squared speed in those bands, by Boltzmann's weights. Their kT is set to two fifths of the phonons' energy, so that a parabolic band's current would be carried at that energy.", "For the coupling and the range of masses, a band is taken as a parabola in each direction, which understates α and the polaron's mass where it flattens further out. Where it doesn't reach the phonons' energy, the parabola is fitted where it comes nearest to that, and is rough. In the coupling, a split-off band counts by its Boltzmann factor at 300 K, or is left out if it's over 0.04 eV away and flat in some direction. A polaron's mass is the conductivity mass times the factor that Feynman's whole solution gives for the ellipsoid that best fits its band."]}, "run_times": {"this_property": ["r²SCAN DFPT Γ-point phonons, permittivity and Born charges with their ground state (32 atoms, 36 k-points, 36-point k-mesh for the density and further k-points of its own for the field's response): 10 s on one H100 GPU.", "r²SCAN DFPT Γ-point phonons with their ground state (32 atoms, 128 k-points): 2.9 min on 16 vCPUs (AMD EPYC).", "r²SCAN single point with band energies (32 atoms, 3×3×3 k-mesh, bands at 105 k-points): 18 s on 16 vCPUs (AMD EPYC).", "r²SCAN single point with band energies (32 atoms, 3×3×3 k-mesh, bands at 169 k-points): 1.7 min on 4 vCPUs (Intel Xeon).", "Together these used 57 vCPU-minutes and 10 s of an H100."]}}